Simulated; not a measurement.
{"formula": "GeS2", "space_group": "Fdd2", "property": "relaxed structure and ground state", "method": {"name": "revPBE+D3", "program": "dft", "in_general": "The crystal is relaxed with density functional theory in a plane-wave PAW code, using revPBE+D3, with spin. That is revPBE, a GGA functional, with the D3(BJ) correction for dispersion forces. DFT starts from a learned potential's guess (PET-MAD or PET-OMat) where that lies near the starting structure, and from the starting structure too where the guess goes far. A few collinear magnetic orders are tried wherever a moment survives, and the relaxation keeps the starting symmetry unless such an order lowers it. All this is at 0 K, for perfectly ordered crystals, without zero-point energy, spin–orbit coupling or a Hubbard U."}, "values": {"volume_Å3_per_atom": 24.51, "density_g_per_cm3": 3.09, "formation_energy_eV_per_atom": -0.338, "band_gap_eV": 2.31, "least_direct_gap_eV": 2.4, "magnetic_order": "none"}, "structure": {"cell": {"a": 11.716, "b": 22.388, "c": 6.727}, "sites": [["Ge", "8a", 0, 0, 0], ["Ge", "16b", 0.1289, 0.1108, 0.2701], ["S", "16b", 0.0469, 0.4245, 0.2961], ["S", "16b", 0.0554, 0.3719, 0.8294], ["S", "16b", 0.087, 0.2681, 0.4155]], "relaxed_in": "revPBE+D3", "starting_structure": "a calculated one from the Materials Project", "before_relaxation": {"space_group": "Fdd2", "cell": {"a": 11.668, "b": 22.674, "c": 7.262}, "sites": [["Ge", "8a", 0, 0, 0], ["Ge", "16b", 0.1211, 0.1128, 0.2565], ["S", "16b", 0.0483, 0.4265, 0.3112], ["S", "16b", 0.0655, 0.3714, 0.795], ["S", "16b", 0.0912, 0.2724, 0.4061]]}}, "notes_on_the_results": {"notes": ["Relaxed GeS₂: space group Fdd2, 18 atoms in the primitive cell, 24.51 Å³ per atom, 3.09 g/cm³", "Neighbours: Ge1 has 4 S at 2.25 Å [GeS₄ tetrahedron, angles 103 to 121°]. Ge2 has 4 S (3 at 2.23 and 1 at 2.25 Å) [GeS₄ tetrahedron, angles 98 to 115°]. S1 has 2 Ge at 2.25 Å (99° apart). S2 has 2 Ge at 2.23 Å (101° apart). S3 has 2 Ge at 2.23 and 2.25 Å (100° apart). The shortest Ge–Ge distance is 3.43 Å.", "Formation energy: −0.338 eV per atom, from Ge (space group Fd-3m) and orthorhombic S₈ (space group Fddd).", "Magnetism: no moments survive from a start with parallel spins.", "Band gap (revPBE+D3): 2.31 eV, indirect, from a point near k = (1, 1, 0.2) to a point near k = (0, 0.5, 0.17). The least direct gap is 2.40 eV, at a point near k = (0, 0.28, 0.24). Here k is in the reciprocal axes of the conventional cell."]}, "run_times": {"this_calculation": ["The learned potential PET-MAD, first guess at the structure, which DFT may not use (18 atoms): 12 s on 4 vCPUs (AMD EPYC).", "revPBE+D3 single point, 2 runs (18 atoms): 16 s (96 k-points) and 19 s (20 k-points, spin-polarised) on 4 vCPUs (AMD EPYC).", "revPBE+D3 relaxation, 2 runs (18 atoms, 20 k-points): 9 s (2 steps) and 19 s (7 steps) on 4 vCPUs (AMD EPYC).", "revPBE+D3 single point with band energies, 3 runs (18 atoms, 20 k-points): from 11 s (bands at 10 k-points) to 21 s (bands at 42 k-points) on 4 vCPUs (AMD EPYC), summing to 49 s.", "s-dftd3, D3 dispersion energies at several volumes (18 atoms): 1 s on 4 vCPUs (AMD EPYC).", "Together these used 8.3 vCPU-minutes."]}}